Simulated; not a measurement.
{"material": "amorphous SiO₂/largely crystalline HfO₂ with an oxide layer of 50% La and 50% Li", "family": "dipole layers between amorphous silica and largely crystalline hafnia", "design": {"dopant": "La", "codopant": "Li", "share": 50}, "added_cations_1e14_per_cm2": {"La": 3.63, "Li": 3.63}, "method": "Learned potentials made this structure. NEP89 quenched the two films, and PET-MAD relaxed them, and then, with every mass set to 25 u, melted the middle of the stack at 5000 K, held it at 3200 K for 4.5 ps, cooled it to 1400 K in 9 ps and then to 100 K, and relaxed it. r²SCAN at 500 eV (PAW, Γ point, dipole correction) then relaxed it for up to 12 steps, towards 0.12 eV/Å. Atoms tagged 0 stayed where the potentials put them, and those tagged 2 moved as one body. The undoped stacks' and crystalline oxides' values were calculated beforehand in the DFT code, with the same PAW files. A threshold shift is the vacuum step of a blank, which is the same stack with a layer of HfO₂, less this stack's.", "check_against_measurements": "This method missed its check: for six elements, differences between mean shifts were 0.32 V off, where 0.25 was allowed and predicting no change gives 0.44. That supports a large change's direction, and not its size. The other quantities are unchecked. No measured shift was compared for Li.", "limits": "There is no silicon channel, gate metal or fixed charge, and the layer was put at the interface by hand. The potentials have no explicit long-range electrostatics. PET-MAD's energies favour large dipoles more than r²SCAN's do, so it probably exaggerates differences between layers. The slab's free faces can set its gap. The melt's height is fixed by an assumed volume for each oxide, which the added thickness mostly repeats.", "note": "This is one small glass. Its step scatters from glass to glass by 0.6 to 1.2 V, depending on the layer, so only the mean of many is a prediction. A state's shares are as the DFT code divides it among the atoms, and another division would give other shares.", "zero_of_the_shifts": "The blank only adds HfO₂ to HfO₂, which should shift nothing, yet its vacuum step lies 0.26 ± 0.05 V from that of the stack with no layer, for an unknown cause. So the zero of these shifts is unsure by about that much, and those from the blank were mostly more negative than the measured ones.", "threshold_shift_of_all_cells_V": {"mean": -0.989, "standard_error": 0.079, "cells": 128, "mean_from_the_stack_with_no_layer": -0.724}, "r2SCAN": {"vacuum_step_hafnia_less_silica_eV": -1.215, "slab_gap_eV": 4.116, "highest_filled_state_shares": {"O": 0.91, "Si": 0.02, "Hf": 0.0, "La": 0.06, "Li": 0.0}, "lowest_empty_state_shares": {"O": 0.53, "Si": 0.01, "Hf": 0.29, "La": 0.14, "Li": 0.03}, "threshold_shift_V": 0.467, "largest_force_left_eV_per_angstrom": 0.106, "dopants": {"La": {"effective_coordination_number": 5.08, "oxygen_bond_angstrom": 2.41, "share_of_its_oxygens_on_Si": 0.38, "share_of_its_oxygens_on_Hf": 0.62}, "Li": {"effective_coordination_number": 2.58, "oxygen_bond_angstrom": 2.0, "share_of_its_oxygens_on_Si": 0.45, "share_of_its_oxygens_on_Hf": 0.45}}, "Si_O_Si_bridges": 44, "oxygens_on_one_Si": 9, "O_O_bonds": 0}, "structure_from_the_learned_potentials": {"cell_angstrom": [10.5, 10.5, 28.0], "elements": "O Si Si O Si Si O O O O O O O O Si Si O Si O O Si O Si O O O O O O O O O Si Si Si Si O Si O O O O O O O O O Si Si Si O O Si O Si Si Si O O Si O Si O O O O O O O O Si O O O O Hf O Hf Hf O O Hf O O Hf O O O O O O O O O Hf O O O O Hf Hf O Hf Hf Hf O O Hf O Hf O O Hf Hf Hf O Hf O Hf Hf O Hf O O O O O O O O O O O O Hf O O Hf O O Hf Hf O O La La O Li Li O La Li O Li O O La O O O", "tags": "0011110101001001111010101000011110000011100111111000010001011110000010012121122121112112222211121212122112222122222112121111111221211112222112121111111111111111", "positions_angstrom": [[3.792, 8.636, 7.424], [7.759, 6.128, 5.691], [9.323, 0.952, 9.06], [7.577, 8.654, 10.748], [10.311, 8.757, 8.532], [1.27, 10.196, 10.516], [2.529, 9.743, 5.495], [3.088, 6.866, 11.764], [0.84, 8.974, 7.298], [9.62, 7.338, 8.695], [9.82, 1.981, 7.827], [0.315, 0.647, 5.807], [0.734, 8.786, 9.883], [5.934, 2.507, 5.401], [5.158, 8.145, 8.165], [6.177, 3.787, 11.314], [9.7, 6.082, 11.831], [3.205, 1.163, 8.834], [7.446, 4.81, 11.428], [5.305, 6.587, 7.783], [4.79, 2.421, 13.291], [7.894, 6.068, 7.302], [3.615, 5.499, 11.145], [7.062, 10.428, 5.355], [5.996, 2.988, 9.906], [6.581, 5.103, 5.243], [7.075, 1.338, 7.553], [5.059, 8.904, 5.118], [7.426, 7.683, 5.282], [5.126, 8.35, 9.734], [5.518, 9.09, 12.176], [5.916, 0.28, 10.059], [9.046, 4.811, 11.144], [0.003, 4.905, 5.83], [1.467, 10.311, 6.58], [2.9, 5.617, 5.624], [6.392, 8.9, 7.423], [5.436, 4.038, 5.708], [2.427, 4.402, 11.484], [5.031, 4.916, 11.7], [9.233, 9.952, 8.436], [0.161, 3.307, 5.677], [8.515, 2.015, 5.504], [3.849, 5.324, 9.553], [3.89, 2.199, 11.93], [8.027, 1.529, 9.751], [2.554, 2.538, 9.626], [10.416, 2.548, 12.766], [6.363, 1.519, 9.085], [7.073, 1.446, 5.934], [10.377, 5.223, 7.429], [4.625, 1.343, 8.132], [3.629, 8.592, 5.788], [9.107, 4.85, 9.512], [6.535, 8.962, 5.784], [9.963, 1.967, 6.207], [4.356, 5.309, 8.048], [1.365, 2.172, 12.126], [9.2, 5.596, 5.109], [2.571, 2.807, 11.261], [2.769, 0.066, 10.006], [6.11, 9.299, 10.677], [0.146, 0.829, 10.07], [1.372, 5.433, 5.156], [4.016, 4.548, 5.037], [2.956, 5.472, 7.25], [5.168, 4.098, 7.324], [2.117, 0.875, 7.653], [3.04, 6.554, 15.146], [3.246, 7.139, 5.216], [9.157, 5.873, 8.282], [6.24, 2.8, 12.622], [4.311, 7.477, 22.963], [4.222, 3.521, 19.302], [0.814, 10.291, 22.918], [0.107, 9.874, 13.634], [2.36, 7.826, 17.788], [0.813, 3.671, 21.428], [4.314, 8.923, 21.441], [1.591, 9.099, 14.734], [6.066, 5.086, 20.947], [2.434, 6.161, 18.998], [9.374, 4.21, 16.885], [4.257, 6.551, 19.48], [4.313, 3.67, 21.43], [7.72, 5.472, 14.454], [5.378, 1.251, 18.434], [6.065, 10.336, 20.957], [0.812, 5.037, 22.903], [7.811, 10.29, 22.918], [7.815, 5.038, 22.903], [2.564, 5.085, 20.947], [7.857, 3.581, 19.28], [10.131, 8.264, 16.815], [2.593, 9.797, 18.586], [7.811, 2.233, 22.959], [9.817, 1.184, 13.356], [7.811, 7.478, 22.962], [3.084, 2.5, 16.596], [6.062, 6.333, 22.533], [4.79, 1.144, 16.267], [4.311, 2.231, 22.961], [0.813, 8.925, 21.444], [1.423, 7.606, 16.015], [6.11, 9.823, 18.502], [2.564, 2.556, 21.146], [9.563, 7.81, 21.152], [7.813, 8.924, 21.442], [9.562, 10.337, 20.962], [6.046, 3.158, 18.402], [6.062, 7.81, 21.15], [2.562, 10.337, 20.959], [9.562, 6.332, 22.533], [9.561, 1.089, 22.542], [2.563, 6.332, 22.533], [0.678, 9.157, 19.346], [9.518, 4.765, 18.792], [0.813, 2.233, 22.958], [9.607, 8.021, 18.655], [6.062, 1.086, 22.54], [5.953, 2.877, 16.45], [9.423, 4.833, 15.071], [6.278, 10.294, 16.547], [3.462, 10.237, 16.882], [0.761, 3.701, 19.294], [5.945, 5.106, 17.72], [1.676, 1.099, 18.65], [9.562, 2.558, 21.148], [4.317, 10.289, 22.915], [6.046, 7.931, 17.654], [4.314, 5.036, 22.904], [5.734, 7.461, 14.428], [0.346, 6.387, 18.922], [4.354, 9.255, 19.371], [6.146, 6.544, 19.007], [9.564, 5.085, 20.946], [6.061, 2.557, 21.147], [7.812, 3.672, 21.429], [2.564, 7.811, 21.151], [7.897, 9.115, 19.269], [2.491, 2.888, 18.449], [2.563, 1.088, 22.541], [0.413, 6.043, 15.25], [0.813, 7.477, 22.962], [5.626, 5.352, 15.407], [3.834, 8.366, 13.48], [9.254, 8.602, 13.555], [6.29, 8.56, 15.908], [0.872, 3.129, 8.542], [9.612, 3.366, 11.629], [7.539, 7.422, 12.676], [0.768, 7.121, 11.323], [2.421, 4.861, 17.532], [0.018, 0.624, 19.486], [0.109, 3.536, 14.059], [1.315, 9.783, 12.075], [2.294, 4.304, 15.192], [8.272, 6.406, 18.824], [4.716, 1.12, 14.229], [4.263, 3.729, 14.125]]}, "structure_after_r2SCAN": {"cell_angstrom": [10.5, 10.5, 28.0], "elements": "O Si Si O Si Si O O O O O O O O Si Si O Si O O Si O Si O O O O O O O O O Si Si Si Si O Si O O O O O O O O O Si Si Si O O Si O Si Si Si O O Si O Si O O O O O O O O Si O O O O Hf O Hf Hf O O Hf O O Hf O O O O O O O O O Hf O O O O Hf Hf O Hf Hf Hf O O Hf O Hf O O Hf Hf Hf O Hf O Hf Hf O Hf O O O O O O O O O O O O Hf O O Hf O O Hf Hf O O La La O Li Li O La Li O Li O O La O O O", "tags": "0011110101001001111010101000011110000011100111111000010001011110000010012121122121112112222211121212122112222122222112121111111221211112222112121111111111111111", "positions_angstrom": [[3.792, 8.636, 7.424], [7.759, 6.128, 5.691], [9.331, 0.955, 9.062], [7.595, 8.622, 10.686], [10.314, 8.762, 8.536], [1.274, 10.206, 10.515], [2.529, 9.743, 5.495], [3.155, 6.87, 11.765], [0.84, 8.974, 7.298], [9.627, 7.342, 8.678], [9.82, 1.981, 7.827], [0.315, 0.647, 5.807], [0.733, 8.797, 9.887], [5.934, 2.507, 5.401], [5.158, 8.145, 8.165], [6.228, 3.79, 11.283], [9.749, 6.067, 11.85], [3.207, 1.165, 8.83], [7.495, 4.808, 11.425], [5.305, 6.587, 7.783], [4.852, 2.421, 13.247], [7.894, 6.068, 7.302], [3.658, 5.495, 11.144], [7.062, 10.428, 5.355], [6.019, 3.008, 9.871], [6.581, 5.103, 5.243], [7.075, 1.338, 7.553], [5.059, 8.904, 5.118], [7.426, 7.683, 5.282], [5.125, 8.361, 9.731], [5.586, 9.133, 12.155], [5.945, 0.283, 10.039], [9.092, 4.806, 11.146], [0.003, 4.905, 5.83], [1.467, 10.311, 6.58], [2.9, 5.617, 5.624], [6.392, 8.9, 7.423], [5.436, 4.038, 5.708], [2.486, 4.394, 11.516], [5.089, 4.923, 11.669], [9.235, 9.956, 8.437], [0.161, 3.307, 5.677], [8.515, 2.015, 5.504], [3.847, 5.313, 9.55], [3.934, 2.172, 11.906], [8.041, 1.546, 9.748], [2.567, 2.54, 9.626], [10.468, 2.556, 12.765], [6.382, 1.53, 9.078], [7.073, 1.446, 5.934], [10.377, 5.223, 7.429], [4.625, 1.343, 8.132], [3.629, 8.592, 5.788], [9.133, 4.858, 9.516], [6.535, 8.962, 5.784], [9.963, 1.967, 6.207], [4.356, 5.309, 8.048], [1.41, 2.165, 12.124], [9.2, 5.596, 5.109], [2.614, 2.802, 11.259], [2.773, 0.064, 9.996], [6.142, 9.302, 10.643], [0.161, 0.842, 10.063], [1.372, 5.433, 5.156], [4.016, 4.548, 5.037], [2.956, 5.472, 7.25], [5.168, 4.098, 7.324], [2.117, 0.875, 7.653], [3.126, 6.595, 15.103], [3.246, 7.139, 5.216], [9.157, 5.873, 8.282], [6.297, 2.781, 12.568], [4.414, 7.619, 22.912], [4.332, 3.638, 19.251], [0.917, 10.433, 22.867], [0.174, 9.909, 13.668], [2.47, 7.94, 17.735], [0.916, 3.813, 21.377], [4.417, 9.065, 21.39], [1.701, 9.127, 14.712], [6.168, 5.228, 20.896], [2.54, 6.286, 18.945], [9.477, 4.312, 16.848], [4.354, 6.698, 19.462], [4.415, 3.812, 21.379], [7.8, 5.546, 14.448], [5.502, 1.378, 18.386], [6.168, 10.478, 20.906], [0.915, 5.178, 22.852], [7.914, 10.432, 22.866], [7.918, 5.179, 22.852], [2.666, 5.227, 20.896], [7.965, 3.718, 19.233], [10.234, 8.375, 16.759], [2.697, 9.913, 18.526], [7.913, 2.375, 22.908], [9.861, 1.204, 13.371], [7.913, 7.619, 22.911], [3.216, 2.625, 16.569], [6.165, 6.474, 22.482], [4.916, 1.259, 16.222], [4.414, 2.373, 22.91], [0.916, 9.066, 21.392], [1.51, 7.638, 15.98], [6.215, 9.943, 18.454], [2.667, 2.698, 21.095], [9.666, 7.952, 21.1], [7.916, 9.066, 21.391], [9.665, 10.478, 20.91], [6.165, 3.279, 18.354], [6.165, 7.952, 21.099], [2.665, 10.479, 20.908], [9.665, 6.473, 22.482], [9.664, 1.231, 22.491], [2.665, 6.474, 22.482], [0.775, 9.288, 19.289], [9.624, 4.896, 18.742], [0.916, 2.375, 22.907], [9.707, 8.144, 18.6], [6.165, 1.227, 22.489], [6.086, 2.992, 16.401], [9.507, 4.882, 15.02], [6.402, 10.409, 16.5], [3.582, 10.371, 16.845], [0.862, 3.834, 19.247], [6.015, 5.222, 17.692], [1.79, 1.225, 18.59], [9.665, 2.7, 21.097], [4.42, 10.431, 22.864], [6.128, 8.053, 17.634], [4.417, 5.178, 22.852], [5.812, 7.531, 14.401], [0.45, 6.522, 18.873], [4.452, 9.407, 19.326], [6.239, 6.659, 18.976], [9.666, 5.227, 20.895], [6.164, 2.699, 21.096], [7.914, 3.814, 21.378], [2.666, 7.953, 21.1], [8.01, 9.26, 19.214], [2.597, 3.018, 18.413], [2.666, 1.229, 22.49], [0.486, 6.096, 15.211], [0.916, 7.619, 22.911], [5.694, 5.425, 15.374], [3.893, 8.411, 13.454], [9.356, 8.62, 13.514], [6.347, 8.667, 15.865], [0.863, 3.11, 8.577], [9.664, 3.357, 11.617], [7.593, 7.466, 12.662], [0.786, 7.151, 11.361], [2.499, 4.981, 17.483], [0.132, 0.724, 19.408], [0.19, 3.563, 14.04], [1.332, 9.813, 12.078], [2.37, 4.362, 15.131], [8.374, 6.537, 18.765], [4.81, 1.128, 14.197], [4.339, 3.732, 14.08]]}, "run_times": ["melt and quench of 2 cells with the learned potential PET-MAD, 64 runs (160 atoms): 3,018 to 5,734 s each on 4 vCPUs (AMD EPYC, Intel Xeon).", "r²SCAN relaxation, 128 runs (160 atoms): 147 to 932 s each on 16 vCPUs (AMD EPYC, Intel Xeon).", "HSE06 single point, 4 runs (160 atoms): 391 to 880 s each on 16 vCPUs (AMD EPYC, Intel Xeon)."]}